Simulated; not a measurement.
{"formula": "TaCr3Al2C2", "space_group": "P3m1", "property": "electric field gradients and quadrupole couplings", "method": {"name": "r²SCAN", "program": "dft", "known_error": "In our tests on 74 crystals, none a known magnet or with a U, 83 quadrupole couplings lay typically 10% from the measured ones, but small ones can be far off, and in four salts with nearly degenerate d orbitals Fe's Mössbauer splittings were mostly 1.6 to 3 times too large."}, "notes": ["The gradients are for atoms at rest. Vzz is the tensor's principal value of largest size. A coupling is the size of eQVzz/h, for the isotope's tabulated quadrupole moment Q (Stone, IAEA, INDC(NDS)-0833, 2021). A site's number counts its element's sites in the structure's order.", "Spin–orbit coupling is left out, which can move the gradients at and beside Ta. In our tests it moved some heavy elements' by next to nothing, and Bi's in Bi₂Se₃ by over half.", "The gradients are those of the magnetic state, whose order, uneven filling of the orbitals or slight distortion can give a site a gradient or an asymmetry that the structure's symmetry forbids. Where it makes a site's atoms differ, the largest is given. An NQR line leaves out the hyperfine field of that order, which would split it.", "The remaining notes are on the crystal's structure and ground state.", "r²SCAN puts the magnetic metals Cr, Fe and Co too low in energy beside many of their compounds, so one that has been made can seem unstable, most of all where that element is among its competing phases.", "r²SCAN can give a metal moments that are too large, or that the real one lacks, and can choose the wrong order."], "caution": "The crystal's structure or ground state is in some doubt; see the notes after the results.", "structure": {"cell": {"a": 2.929, "c": 13.09}, "sites": [["Ta", "1a", 0, 0, 0], ["Cr", "1a", 0, 0, 0.3332], ["Cr", "1b", "1/3", "2/3", 0.4961], ["Cr", "1b", "1/3", "2/3", 0.8166], ["Al", "1a", 0, 0, 0.6549], ["Al", "1b", "1/3", "2/3", 0.1753], ["C", "1c", "2/3", "1/3", 0.4139], ["C", "1c", "2/3", "1/3", 0.8962]], "relaxed_in": "r²SCAN", "starting_structure": "a calculated one from the Open Quantum Materials Database"}, "values": {"sites": {"Ta": {"Vzz_1e21_V_per_m2": 20.7, "asymmetry": 0.12, "isotope": "181Ta", "quadrupole_coupling_size_MHz": 1586, "highest_NQR_line_MHz": 339}, "Cr1": {"Vzz_1e21_V_per_m2": -0.26, "asymmetry": 0.41, "isotope": "53Cr", "quadrupole_coupling_size_MHz": 0.952, "highest_NQR_line_MHz": 0.489}, "Cr2": {"Vzz_1e21_V_per_m2": -1.19, "asymmetry": 0.41, "isotope": "53Cr", "quadrupole_coupling_size_MHz": 4.32, "highest_NQR_line_MHz": 2.22}, "Cr3": {"Vzz_1e21_V_per_m2": -1.29, "asymmetry": 0.08, "isotope": "53Cr", "quadrupole_coupling_size_MHz": 4.7, "highest_NQR_line_MHz": 2.35}, "Al1": {"Vzz_1e21_V_per_m2": -3.54, "asymmetry": 0.07, "Vzz_axis": "along c", "isotope": "27Al", "quadrupole_coupling_size_MHz": 12.5, "highest_NQR_line_MHz": 3.76}, "Al2": {"Vzz_1e21_V_per_m2": -3.49, "asymmetry": 0.04, "Vzz_axis": "along c", "isotope": "27Al", "quadrupole_coupling_size_MHz": 12.4, "highest_NQR_line_MHz": 3.71}, "C1": {"Vzz_1e21_V_per_m2": 0.54, "asymmetry": 0.44}, "C2": {"Vzz_1e21_V_per_m2": 0.43, "asymmetry": 0.3}}}, "ground_state": {"method": "r²SCAN", "program": "dft", "energy_above_hull_meV_per_atom": 92, "magnetic_order": "antiferromagnetic"}, "notes_on_the_results": {"notes": ["By Löwdin's projections, Al1's p orbital along the axis of Vzz holds 0.95 electrons, and the two across it 0.67 each on average; Al2's p orbital along the axis of Vzz holds 0.95 electrons, and the two across it 0.68 each on average. These counts move charge from anions to cations, so they compare only between sites with like neighbours, and to about 0.03 electron. In our tests such counts followed large changes of a gradient, but not always those of about 10%.", "At Ta, Cr1, Cr2, Cr3, C1 and C2, a coarser mesh of k-points may change the gradient by up to a quarter, or by 0.04 × 10²¹ V/m² where it is small.", "The remaining notes are on the crystal's structure and ground state.", "In its magnetic order, a distortion strains the crystal by up to 0.6% and shifts atoms by up to 0.04 Å, which is averaged out in the structure that is given."]}, "run_times": {"this_property": ["r²SCAN single point with electric field gradients, 2 runs (16 atoms, spin-polarised): 66 s (480 k-points) and 1.7 min (1,296 k-points) on 16 vCPUs (AMD EPYC).", "r²SCAN single point (16 atoms, 576 k-points, spin-polarised): 1.7 min on 16 vCPUs (AMD EPYC).", "Together these used 73 vCPU-minutes."]}}